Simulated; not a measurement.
{"case": "Ge in place of Ga at the interface of Au(001) on GaAs(001)", "method": "The results below are calculated by density functional theory, and not measured. Each follows the name of its functional. The learned potential PET-MAD relaxed 53 starting structures. From its lowest and displacements of the best, r²SCAN in our DFT code (PAW, 500 eV, Gaussian smearing of 0.1 eV) relaxed 12 to 0.02 eV/Å on a shifted 3×3 k-mesh, and gave the listed sites' values on 5×5. The slab has a dipole correction. Its two ends are held, at the distance that PET-MAD's relaxation or else the clean cell gave, unless r²SCAN's stress across it was over 0.3 GPa and so reset that. HSE06, also in our DFT code, ran on the whole cell at r²SCAN's structures. Its value is its difference from r²SCAN on 2×2, added to r²SCAN's. Taking that on 2×2 with another shift instead moves the energies and shifts that are given by up to 0.03 eV. For 3 of HSE06's sites our DFT code warned that a state with a gap or unpaired electrons might lie lower, which wasn't pursued. Band edges are the bulk crystal's in the same functional, placed in the cell by the potential at its atoms. For the lower density, only each region's lowest site, and any undistorted rival of a distorted one, were relaxed again by r²SCAN in a wider cell, with spin where they had it and values on 3×3. The meshes leave a change of under about 0.03 eV between the densities unresolved. A site has spin only where a moment is given. Nothing has spin–orbit coupling.", "check_against_measurements": "Too few measurements were found to check this method on compounds: r²SCAN missed 5 measured shifts of the barrier, all but one by hydrogen at an unknown density, by 0.06 eV (root mean square), against 0.14 eV for guessing no change. At contacts on Si and Ge the same method failed its checks of both segregation energies and shifts. No measurement tested a segregation or partition energy at a contact on a compound, which site is lowest, the barriers themselves, or any value in HSE06 or at the lower density.", "numerical_checks": "In 24 cases at contacts, r²SCAN single points in VASP came within 0.08 eV of our DFT code's for one segregation energy each and any shift, and a finer k-mesh moved those by up to 0.04 eV. A longer search found no lower site for that energy but for a form of Se in Si that only a dense sheet can take. A slab thinner by a fifth moved four dopants' energies at one contact by up to 0.07 eV from the semiconductor's interior and 0.13 eV from the metal's.", "limits": "This is one ordered interface at 0 K, with one dopant atom in each cell. It has no steps, dislocations, vacancies, clusters or second phases, which can dominate a real sample, and nothing tests whether so much of the dopant would dissolve.", "interface": "Calculated figures here are r²SCAN's, unless another method is named. Au (fcc, space group Fm-3m, with a = 4.12 Å before straining) is laid with its (001) face on GaAs(001), and its [1 0 0] direction along the semiconductor's [1 1 0]. The semiconductor has r²SCAN's own lattice, and the contact is strained to fit it, by −2.8% both along that direction and across it. That leaves it under a mean compression of 1.8 GPa, which a relaxed film lacks. That stress raises a dopant's energy inside the contact by about 0.06 eV for each 5 Å³ that it adds, and does the opposite for one that shrinks the crystal. This orientation was picked because it fits a small cell, and needn't be the one in which a real film grows. The GaAs ends in a plane of 4 Ga. The next plane has 8 Au, and the one over it 8 Au. The bonds from the semiconductor to the contact, up to 1.2 times the sum of the covalent radii, are 16 Ga–Au of 2.57 to 2.83 Å. The slab has 30 Å of the semiconductor under 15 Å of the contact. The contact's far face is held on the strained crystal's sites, and is bare. Hydrogen closes 6 of the 8 bonds of the semiconductor's far face, and lone pairs fill the rest. The learned potential PET-MAD searched over where each crystal ends and how the two lie, with single atoms of Au added or removed, and r²SCAN relaxed 10 of its lowest structures. The lowest of those was taken, with chemical potentials in the middle of their range. Short anneals with that potential then found no lower arrangement of the same atoms. The search may have missed a lower structure, and kept only abrupt ones, so any mixing or further reaction of the two crystals is left out. The structure wasn't compared with a measured one.", "definitions": "The segregation energy is that of the cell with Ge on the lowest site found at the interface, less that with it on the lowest found in one side's interior, both in place of Ga. It is negative where the dopant prefers the interface, which reaches from about 4.0 Å under the boundary to 4.3 Å over it. The boundary is the height at which GaAs, below, meets Au. The energies in sites count from that lowest site at the interface. Every cell is neutral and has one dopant, so in an interior too the dopants form a sheet. Its carriers can pass to the other side, 1 to 2 nm away, so that reference isn't a bulk crystal's at a set Fermi level. The shift is the doped cell's barrier for electrons less the clean cell's, from the electrostatic potential at the deep atoms of each side, so that it includes any band bending in the first 1 to 2 nm. The barrier for holes changes by as much the other way. A barrier lies between the Fermi level and a band edge of bulk GaAs, and is negative where the Fermi level is in that band. It wasn't tried in place of As or Au or as an interstitial, where it may lie lower.", "warnings": ["HSE06 had a coarse k-mesh here, on which other contacts' shifts were up to about 0.1 eV off.", "Some of these results are doubtful; see the notes after them."], "dopant_density_in_1e14_per_cm2": 1.56, "segregation_energy_eV": {"from the interior of GaAs": {"r2SCAN": -0.93, "HSE06": -0.99}}, "electron_barrier_shift_eV": {"r2SCAN": -0.13, "HSE06": -0.16}, "lowest_site_at_the_interface": {"relaxed_in": "r2SCAN", "place": "the first atomic layer of GaAs", "sort": "in place of Ga", "height_over_the_boundary_A": -0.9, "neighbours": "2 As at 2.52 Å and 4 Au at 2.52 to 2.93 Å", "replaces_atom": 82}, "barriers_eV": {"r2SCAN": {"clean": {"for electrons": 0.6, "for holes": 0.36}, "doped": {"for electrons": 0.47, "for holes": 0.49}}, "HSE06": {"clean": {"for electrons": 0.84, "for holes": 0.51}, "doped": {"for electrons": 0.68, "for holes": 0.67}}}, "at_a_lower_density_in_r2SCAN": {"dopant_density_in_1e14_per_cm2": 0.78, "segregation_energy_eV": {"from the interior of GaAs": -0.82}, "electron_barrier_shift_eV": -0.06, "neighbours_at_the_interface": "2 As at 2.50 Å and 4 Au at 2.51 to 2.93 Å"}, "sites": [{"relaxed_in": "r2SCAN", "place": "the interior of GaAs", "sort": "in place of Ga", "height_over_the_boundary_A": -15.1, "neighbours": "4 As at 2.50 to 2.51 Å", "replaces_atom": 39, "counts_as_the_interface": false, "energy_eV": {"r2SCAN": 0.93, "HSE06": 0.99}, "raises_the_upper_ends_levels_against_the_lowers_by_eV": {"r2SCAN": 0.99}}, {"relaxed_in": "r2SCAN", "place": "the seventh atomic layer of GaAs", "sort": "in place of Ga", "height_over_the_boundary_A": -9.5, "neighbours": "4 As at 2.48 to 2.49 Å", "replaces_atom": 43, "counts_as_the_interface": false, "energy_eV": {"r2SCAN": 0.78}, "raises_the_upper_ends_levels_against_the_lowers_by_eV": {"r2SCAN": 0.97}}, {"relaxed_in": "r2SCAN", "place": "the third atomic layer of GaAs", "sort": "in place of Ga", "height_over_the_boundary_A": -3.8, "neighbours": "4 As at 2.46 to 2.48 Å", "replaces_atom": 80, "counts_as_the_interface": true, "energy_eV": {"r2SCAN": 0.3, "HSE06": 0.26}, "electron_barrier_shift_eV": {"r2SCAN": -0.5, "HSE06": -0.57}}, {"relaxed_in": "r2SCAN", "place": "the first atomic layer of GaAs", "sort": "in place of Ga", "height_over_the_boundary_A": -0.9, "neighbours": "2 As at 2.52 Å and 4 Au at 2.52 to 2.93 Å", "replaces_atom": 82, "counts_as_the_interface": true, "energy_eV": {"r2SCAN": 0.0, "HSE06": 0.0}, "electron_barrier_shift_eV": {"r2SCAN": -0.13, "HSE06": -0.16}}], "change_in_an_electrons_potential_energy": {"about": "In r²SCAN, with the dopant on that lowest site: the median over the other atoms in slices of 4 Å, against the deep atoms of GaAs.", "height_over_the_boundary_A": [-30, -27, -22, -18, -14, -10, -6, -3, 2, 6, 11, 14, 16], "eV": [0.0, 0.0, 0.0, 0.0, 0.0, 0.0, 0.0, 0.0, 0.12, 0.13, 0.13, 0.13, 0.13]}, "structures": {"about": "Cartesian positions in Å, both relaxed in r²SCAN. The doped one has the lowest site at the interface, and began from PET-MAD's relaxed structure. Atoms count from 1.", "cell": [[8.0141, 0.0, 0.0], [0.0, 8.0141, 0.0], [0.0, 0.0, 60.9699]], "boundary_z": 38.3, "held_atoms": [1, 2, 8, 9, 15, 16, 22, 23, 29, 30, 31, 32, 33, 34, 129, 130, 133, 134, 137, 138, 141, 142, 145, 146, 149, 150, 153, 154, 157, 158], "clean": ["As 2.002 0.054 7.325", "Ga 4.181 4.024 8.930", "As 4.007 6.022 10.343", "Ga 6.010 1.982 11.761", "As 6.010 4.006 13.163", "Ga 0.009 0.000 14.596", "As 0.000 2.004 16.013", "As 2.003 3.873 7.712", "Ga 3.833 0.016 8.931", "As 4.007 2.015 10.343", "Ga 6.010 6.030 11.763", "As 6.010 0.000 13.194", "Ga 8.005 4.007 14.596", "As 0.000 6.011 16.013", "As 6.010 7.877 7.713", "Ga 7.840 4.024 8.930", "As 0.000 6.022 10.344", "Ga 2.003 2.022 11.762", "As 2.003 4.006 13.194", "Ga 3.998 0.000 14.596", "As 4.007 2.004 16.013", "As 6.011 4.055 7.324", "Ga 0.173 0.016 8.931", "As 0.000 2.015 10.343", "Ga 2.003 5.989 11.761", "As 2.003 8.013 13.163", "Ga 4.016 4.007 14.596", "As 4.007 6.011 16.013", "H 2.001 6.561 7.197", "H 2.002 4.654 6.429", "H 2.003 2.505 7.078", "H 6.011 6.508 7.080", "H 6.011 0.641 6.428", "H 6.010 2.547 7.205", "Ga 2.003 6.008 17.431", "As 2.003 0.000 18.847", "Ga 4.008 4.007 20.266", "As 4.007 6.011 21.684", "Ga 6.011 2.003 23.102", "As 6.011 4.007 24.519", "Ga 0.001 0.000 25.937", "As 0.001 2.003 27.355", "Ga 2.004 6.010 28.773", "As 2.004 -0.001 30.191", "Ga 4.008 4.006 31.610", "Ga 2.003 2.006 17.431", "As 2.004 4.007 18.851", "Ga 4.006 0.000 20.266", "As 4.007 2.003 21.684", "Ga 6.011 6.011 23.102", "As 6.011 0.000 24.520", "Ga 0.000 4.007 25.937", "As 0.001 6.010 27.355", "Ga 2.004 2.003 28.773", "As 2.004 4.006 30.191", "Ga 4.008 -0.001 31.610", "Ga 6.010 6.013 17.431", "As 6.011 0.000 18.851", "Ga 8.013 4.007 20.266", "As 0.000 6.011 21.684", "Ga 2.004 2.004 23.102", "As 2.004 4.007 24.520", "Ga 4.007 0.000 25.937", "As 4.008 2.003 27.355", "Ga 6.011 6.010 28.773", "As 6.011 -0.001 30.191", "Ga 0.001 4.006 31.610", "Ga 6.010 2.001 17.431", "As 6.011 4.007 18.847", "Ga 0.001 0.000 20.266", "As 0.000 2.003 21.684", "Ga 2.004 6.010 23.102", "As 2.004 0.000 24.519", "Ga 4.008 4.007 25.937", "As 4.008 6.010 27.355", "Ga 6.011 2.003 28.773", "As 6.011 4.006 30.191", "Ga 0.001 -0.001 31.610", "As 4.008 6.010 33.026", "Ga 6.011 2.003 34.445", "As 6.012 4.006 35.867", "Ga 0.001 -0.001 37.351", "Au 2.005 6.009 41.443", "Au 0.002 6.008 43.609", "Au 6.013 6.006 45.769", "Au 0.002 4.005 41.395", "Au 6.013 4.004 43.588", "Au 4.010 4.002 45.781", "Au 4.009 2.002 38.977", "Au 2.005 4.005 39.336", "As 4.008 2.003 33.026", "Ga 6.011 6.010 34.445", "As 6.012 -0.001 35.867", "Ga 0.001 4.006 37.351", "Au 2.005 2.002 41.443", "Au 0.002 2.001 43.609", "Au 6.013 1.999 45.769", "Au 0.002 -0.002 41.394", "Au 6.013 8.011 43.588", "Au 4.010 8.010 45.781", "Au 4.008 6.009 38.977", "Au 2.005 -0.001 39.336", "As 0.001 6.010 33.026", "Ga 2.004 2.003 34.445", "As 2.005 4.006 35.867", "Ga 4.008 -0.001 37.351", "Au 6.012 6.009 41.443", "Au 4.009 6.008 43.609", "Au 2.006 6.006 45.769", "Au 4.009 4.005 41.395", "Au 2.006 4.004 43.588", "Au 0.003 4.002 45.781", "Au 0.001 2.002 38.977", "Au 6.012 4.006 39.336", "As 0.001 2.003 33.026", "Ga 2.004 6.010 34.445", "As 2.005 -0.001 35.867", "Ga 4.008 4.006 37.351", "Au 6.012 2.002 41.443", "Au 4.009 2.001 43.609", "Au 2.006 1.999 45.769", "Au 4.009 -0.002 41.395", "Au 2.006 8.011 43.588", "Au 0.003 8.010 45.781", "Au 0.002 6.009 38.977", "Au 6.012 -0.002 39.336", "Au 0.004 6.004 47.958", "Au 6.015 6.003 50.132", "Au 4.014 6.002 52.306", "Au 2.021 6.002 54.470", "Au 6.014 4.000 47.972", "Au 4.012 3.999 50.143", "Au 2.011 3.998 52.306", "Au 0.017 3.998 54.470", "Au 0.004 1.997 47.958", "Au 6.015 1.995 50.132", "Au 4.014 1.995 52.306", "Au 2.021 1.995 54.470", "Au 6.014 8.007 47.972", "Au 4.012 8.006 50.143", "Au 2.011 8.005 52.306", "Au 0.017 8.005 54.470", "Au 4.011 6.004 47.958", "Au 2.008 6.003 50.132", "Au 0.007 6.002 52.306", "Au 6.028 6.002 54.470", "Au 2.007 4.000 47.972", "Au 0.005 3.999 50.143", "Au 6.018 3.998 52.306", "Au 4.024 3.998 54.470", "Au 4.011 1.997 47.958", "Au 2.008 1.995 50.132", "Au 0.007 1.995 52.306", "Au 6.028 1.995 54.470", "Au 2.007 8.007 47.972", "Au 0.005 8.006 50.143", "Au 6.018 8.005 52.306", "Au 4.024 8.005 54.470"], "doped": ["As 2.002 0.054 7.277", "Ga 4.181 4.024 8.883", "As 4.007 6.022 10.296", "Ga 6.010 1.982 11.713", "As 6.009 4.005 13.115", "Ga 0.008 0.000 14.547", "As -0.001 2.003 15.964", "As 2.003 3.873 7.664", "Ga 3.833 0.016 8.883", "As 4.006 2.015 10.295", "Ga 6.010 6.029 11.715", "As 6.009 -0.001 13.146", "Ga 8.004 4.007 14.547", "As -0.002 6.010 15.964", "As 6.010 7.877 7.665", "Ga 7.840 4.024 8.883", "As -0.001 6.022 10.296", "Ga 2.003 2.022 11.714", "As 2.003 4.006 13.146", "Ga 3.997 0.000 14.547", "As 4.005 2.003 15.964", "As 6.011 4.055 7.276", "Ga 0.173 0.016 8.884", "As -0.001 2.015 10.296", "Ga 2.003 5.989 11.713", "As 2.003 8.012 13.115", "Ga 4.015 4.007 14.547", "As 4.006 6.010 15.964", "H 2.001 6.561 7.149", "H 2.002 4.654 6.381", "H 2.003 2.505 7.031", "H 6.011 6.508 7.033", "H 6.011 0.641 6.380", "H 6.010 2.547 7.157", "Ga 2.002 6.007 17.381", "As 2.002 -0.001 18.797", "Ga 4.006 4.006 20.216", "As 4.005 6.010 21.634", "Ga 6.009 2.002 23.051", "As 6.008 4.006 24.468", "Ga -0.002 -0.002 25.887", "As -0.003 2.002 27.303", "Ga 2.001 6.008 28.720", "As 2.000 -0.002 30.136", "Ga 4.004 4.005 31.562", "Ga 2.002 2.005 17.382", "As 2.002 4.006 18.801", "Ga 4.004 -0.001 20.216", "As 4.005 2.002 21.634", "Ga 6.009 6.010 23.051", "As 6.008 -0.001 24.469", "Ga -0.003 4.005 25.885", "As -0.003 6.008 27.303", "Ga 2.001 2.002 28.720", "As 2.002 4.005 30.139", "Ga 4.003 -0.002 31.554", "Ga 6.009 6.012 17.382", "As 6.009 -0.001 18.801", "Ga 8.011 4.006 20.216", "As -0.002 6.010 21.633", "Ga 2.001 2.002 23.051", "As 2.001 4.006 24.468", "Ga 4.005 -0.002 25.885", "As 4.004 2.002 27.302", "Ga 6.007 6.008 28.721", "As 6.007 -0.002 30.136", "Ga -0.003 4.005 31.555", "Ga 6.009 2.000 17.382", "As 6.009 4.006 18.797", "Ga -0.001 -0.001 20.216", "As -0.002 2.002 21.633", "Ga 2.001 6.009 23.051", "As 2.001 -0.001 24.468", "Ga 4.005 4.005 25.885", "As 4.004 6.008 27.302", "Ga 6.007 2.002 28.720", "As 6.006 4.005 30.139", "Ga -0.003 -0.002 31.553", "As 4.004 6.013 32.976", "Ga 6.011 2.006 34.390", "As 6.004 4.004 35.815", "Ge -0.005 0.000 37.325", "Au 1.986 6.000 41.432", "Au -0.003 5.999 43.589", "Au 6.010 6.000 45.762", "Au -0.004 4.000 41.332", "Au 6.012 4.001 43.569", "Au 4.006 4.000 45.782", "Au 4.003 2.034 38.939", "Au 1.980 4.004 39.310", "As 4.003 1.997 32.976", "Ga 6.012 6.002 34.390", "As 5.995 -0.003 35.816", "Ga -0.005 4.004 37.285", "Au 1.990 2.005 41.433", "Au -0.003 2.004 43.590", "Au 6.010 2.001 45.762", "Au -0.004 -0.003 41.346", "Au 6.021 8.009 43.597", "Au 4.006 8.008 45.791", "Au 4.002 5.975 38.938", "Au 2.074 -0.002 39.391", "As -0.003 6.009 32.969", "Ga 1.996 2.006 34.391", "As 2.002 4.004 35.815", "Ga 4.004 -0.003 37.368", "Au 6.020 6.000 41.433", "Au 4.004 5.995 43.613", "Au 2.002 6.000 45.762", "Au 4.003 4.004 41.365", "Au 1.997 4.002 43.569", "Au -0.001 4.000 45.775", "Au -0.005 1.986 38.872", "Au 6.025 4.006 39.309", "As -0.003 2.000 32.969", "Ga 1.996 6.002 34.391", "As 2.012 -0.003 35.817", "Ga 4.003 4.005 37.301", "Au 6.016 2.005 41.431", "Au 4.004 2.007 43.612", "Au 2.002 2.001 45.762", "Au 4.003 -0.007 41.483", "Au 1.988 8.008 43.597", "Au -0.001 8.007 45.782", "Au -0.003 6.023 38.869", "Au 5.932 -0.004 39.391", "Au 0.001 6.001 47.951", "Au 6.015 6.002 50.131", "Au 4.014 6.002 52.306", "Au 2.021 6.002 54.470", "Au 6.013 3.999 47.970", "Au 4.011 3.998 50.146", "Au 2.011 3.998 52.306", "Au 0.017 3.998 54.470", "Au 0.001 1.997 47.951", "Au 6.015 1.995 50.131", "Au 4.014 1.995 52.306", "Au 2.021 1.995 54.470", "Au 6.013 8.006 47.967", "Au 4.011 8.006 50.142", "Au 2.011 8.005 52.306", "Au 0.017 8.005 54.470", "Au 4.008 6.001 47.960", "Au 2.006 6.002 50.131", "Au 0.007 6.002 52.306", "Au 6.028 6.002 54.470", "Au 2.004 3.999 47.970", "Au 0.004 3.998 50.142", "Au 6.018 3.998 52.306", "Au 4.024 3.998 54.470", "Au 4.008 1.997 47.959", "Au 2.006 1.995 50.131", "Au 0.007 1.995 52.306", "Au 6.028 1.995 54.470", "Au 2.004 8.006 47.967", "Au 0.004 8.005 50.142", "Au 6.018 8.005 52.306", "Au 4.024 8.005 54.470"]}, "notes_on_the_results": {"warnings": ["In r²SCAN a site about halfway to the interior of GaAs differs from the like site there by −0.16 eV, so that reference depends on its depth or its neighbours."]}, "run_times": ["r²SCAN relaxation in our DFT code, 14 runs (158 atoms): 329 to 1,242 s each on 16 vCPUs (AMD EPYC).", "search of the dopant's sites with the learned potential PET-MAD (158 atoms): 167 s on 16 vCPUs (AMD EPYC).", "r²SCAN single point in our DFT code, 11 runs (158 to 316 atoms): 369 to 994 s each on 32 vCPUs (AMD EPYC).", "HSE06 single point in our DFT code, 8 runs (158 atoms): 279 to 482 s each on 32 vCPUs (AMD EPYC).", "r²SCAN single point in our DFT code, 8 runs (158 atoms): 125 to 195 s each on 16 vCPUs (AMD EPYC).", "r²SCAN relaxation in our DFT code, 6 runs (316 atoms): 314 to 1,220 s each on 32 vCPUs (AMD EPYC).", "r²SCAN band edges of a bulk crystal in our DFT code, 2 runs (2 atoms): 5 to 7 s each on 16 vCPUs (AMD EPYC).", "HSE06 band edges of a bulk crystal in our DFT code (2 atoms): 8 s on 16 vCPUs (AMD EPYC)."]}